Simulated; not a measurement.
{"property": "core-level binding energies and their shifts (XPS)", "surface": "bare NiSi(010), in the setting Pnma, whose b is the shortest axis", "species": "Cr(CO)6 (hexacarbonylchromium), adsorbed whole. 1 of its O is bonded to 1 Si of the surface; 1 of its C is bonded to 1 Ni and 1 Si of the surface.", "structure_from": "r²SCAN+rVV10 in our DFT code relaxed it, after a search with a learned potential. It's a structure in which the adsorbate stays whole, but not the lowest. In that functional it lies at -1.05 eV from the clean slab and the free adsorbate.", "series": ["Core levels after adsorption of the metal carbonyls on bare NiSi(010), in the setting Pnma, whose b is the shortest axis, changing the metal", "Core levels after adsorption of Cr(CO)6 on bare silicides and aluminides, changing the compound"], "slab": "The slab was cut from the bulk crystal, with 5 atomic layers. The lowest 2 are held at the bulk's places. Here its cell has 40 Ni, 40 Si, Cr, 6 C and 6 O in all, on 1.13 nm², which makes 0.89 of the added species per nm². This five-layer slab takes a (1×2) distortion of up to 0.5 Å, which is calculated and not a measured one, and an adsorbate can change it. The clean face is metastable, as a rearranged form of a slab of 80 atoms lies about 0.1 eV lower in r²SCAN+rVV10.", "definition": "A binding energy is the energy that takes one electron out of that atom's core shell, with the other electrons relaxed and the nuclei held, as in the main line of an X-ray photoelectron spectrum (XPS). It counts from the Fermi level. For a shift from a gas, the clean face's work function is added. A shift is this line less the other, so that a positive one is a higher binding energy. Its initial-state part is the change in the depth of the shell's Kohn–Sham level without a hole, and its final-state part is the rest, which is negative where the hole is better screened. Satellites, multiplets and vibrations are left out.", "method": "Plane-wave PAW DFT in VASP 6.6.1, in r²SCAN, RPBE and PBEsol, all on that one structure, with a cutoff of 450 eV, real-space projectors, Gaussian smearing of 0.15 eV, a shifted 3×3 mesh, and the Coulomb kernel cut off across the vacuum. The PAW files are Ni, Si_GW, Cr_sv, C and O. Each energy is the difference of two self-consistent total energies, with and without the hole (ΔSCF). The hole is spherical and has no spin, and the rest of the core is frozen. The runs have no spin. The electron goes to the Fermi level. Our own classical correction, for a charge and its mirror image with the calculated dipole, takes out the repulsion of the hole's periodic images. Charges are Bader's, from critic2, and count the hole's own. They're only a rough guide to a shift, since a hole makes its atom's basin swell, and the border between two atoms of one element moves easily. So a species' gain of Bader electrons overstates what the hole draws from the slab, most of all where its atom is bonded to the surface. A bond here is a distance within about 0.4 Å of the sum of two covalent radii.", "scale": "The calculation gives only differences, so each functional is made to match one measured line of each element, which no shift depends on: Cr 2p3/2 at 574.26 eV from the Fermi level in chromium (as given by NIST Technical Note 1289); O 1s at 539.9 eV in H2O gas (as given by Ozaki et al., 2016); C 1s at 290.84 eV in CH4 gas (as given by Wang and Chong, 2025); Ni 2p3/2 at 852.8 eV from the Fermi level in NiAl (as given by Hsu et al., 1988); Si 2p3/2 at 107.1 eV in SiH4 gas (our estimate from the 107.3 eV that Ozaki et al., 2016 give for Si 2p, which we take for the doublet's centre).", "known_errors": "Our lab check was on faces of metals, clean and with atoms or small molecules. r²SCAN missed 19 measured shifts of the substrate's own top atoms by 0.07 eV on average, or 20% of their mean size (RPBE by 0.06 eV and PBEsol by 0.06 eV), and by 0.1 at most, and had the right sign in 15 of the 15 of 0.2 eV or more. It missed 34 binding energies by 0.20 eV on average, or 0.05% (RPBE by 0.26 eV and PBEsol by 0.27 eV), and by 0.7 at most. In a change of those from one species or surface to another it missed by 0.29 eV, or 23% of the changes' mean size. That met our own marks. It had no case like this one, with such a species on this sort of substrate, so these values' errors may be larger. A transition metal's own line in a compound is less sure: r²SCAN missed 6 measured shifts of Ti, Cr, Fe and Co between gases by 0.45 eV on average, or 18% (HSE06 by 0.30 eV). The scale of Cr and Ni is set in a metallic crystal, and carries over to other materials less well. On such scales r²SCAN's binding energies of gases were off from measurements by -0.1 to +0.1 eV for Sn, -1.2 to -0.3 eV for Ti, -1.1 to -0.3 eV for Cr, +0.3 to +0.4 eV for Fe and +0.2 to +0.9 eV for Co (at most 0.3%), and no other element was tested. A distance between such a line and another element's has that error too, and shifts between like compounds should be surer. On the molecules by which we chose the PAW files, r²SCAN's shifts differed on average from those of all-electron PySCF, whose whole core relaxes, by 0.07 eV for Cr (1%; 2 molecules; 0.01 eV in the final-state part alone), 0.03 eV for O (2%; 8 molecules; 0.05 eV in the final-state part alone), 0.05 eV for C (1%; 10 molecules; 0.03 eV in the final-state part alone), 0.08 eV for Ni (8%; 3 molecules; 0.23 eV in the final-state part alone) and 0.18 eV for Si (7%; 6 molecules; 0.11 eV in the final-state part alone). In tests on Al, Cu or Ru, a line moved by 0.02 eV on average and 0.07 at most with the holes twice as far apart, at the same coverage (6 holes, in PBEsol); by 0.01 eV on average and 0.02 at most with a finer k-mesh (6 holes, in PBEsol); by 0.04 eV on average and 0.14 at most with a cutoff of 600 eV and exact projectors (6 holes, in r²SCAN). At the top of a tall species the holes' distance moved one by 0.11 eV. No thicker slab of a metal was tested. No shift of a surface species from a free molecule was checked against measurements, and such a one also has the error of the face's vacuum level. The lines are for this coverage, and include the field of the species in the other cells. In three PBEsol tests outside metals, a quarter of the coverage moved a line by 0.14 to 0.37 eV, or 14 to 27% of the species' change to the vacuum level. A line also depends on its structure: bonds 0.02 Å shorter moved one molecule's Hf 4f by 0.22 eV.", "substrate": {"about": "Its own lines are of a hole in a supercell of 96 atoms of the bulk crystal, at the slab's calculated lattice. The scales' crystals have lattices of their own, so even a pure metal's line can differ a little from the one that sets its scale.", "binding_energy_eV": {"Ni 2p3/2": {"r²SCAN": 853.74, "RPBE": 853.68, "PBEsol": 853.66}, "Si 2p3/2": {"r²SCAN": 99.57, "RPBE": 99.68, "PBEsol": 99.77}}, "clean_face's_work_function_eV": {"r²SCAN": 4.72, "RPBE": 4.54, "PBEsol": 4.73}, "work_function_with_the_species_in_r²SCAN_eV": 5.25}, "lines": [{"line": "Cr 2p3/2", "atom": "Cr1", "which_is": "Cr in Cr(CO)6, bonded to 6 C", "atoms_like_it_with_itself": 1, "bond_lengths_ang": {"C": [1.87, 1.89, 1.89, 1.9, 1.91, 2.1]}, "height_over_the_clean_face's_outermost_heavy_atom_ang": 3.0, "binding_energy_eV": {"r²SCAN": 574.43, "RPBE": 574.51, "PBEsol": 574.46}, "shifts": [{"from": "free Cr(CO)6's Cr bonded to 6 C", "eV": {"r²SCAN": -2.51, "RPBE": -2.55, "PBEsol": -2.51}, "initial-state_part_in_r²SCAN_eV": -0.32, "final-state_part_in_r²SCAN_eV": -2.19}], "in_r²SCAN": {"bader_charge_without_and_with_the_hole_e": [1.21, 0.98], "species'_gain_of_bader_electrons_with_the_hole": 0.72, "correction_for_the_hole's_images_already_included_eV": -0.05}}, {"line": "O 1s", "atom": "O2", "which_is": "O in Cr(CO)6, bonded to C, and to Si of the surface", "atoms_like_it_with_itself": 1, "bond_lengths_ang": {"C": [1.37], "surface Si": [1.68]}, "height_over_the_clean_face's_outermost_heavy_atom_ang": 1.4, "binding_energy_eV": {"r²SCAN": 531.31, "RPBE": 531.29, "PBEsol": 531.46}, "shifts": [{"from": "free Cr(CO)6's O bonded to C", "eV": {"r²SCAN": -3.88, "RPBE": -3.85, "PBEsol": -3.71}, "initial-state_part_in_r²SCAN_eV": -1.36, "final-state_part_in_r²SCAN_eV": -2.52}], "in_r²SCAN": {"bader_charge_without_and_with_the_hole_e": [-1.4, -0.86], "species'_gain_of_bader_electrons_with_the_hole": 0.69, "correction_for_the_hole's_images_already_included_eV": 0.0}}, {"line": "C 1s", "atom": "C3", "which_is": "C in Cr(CO)6, bonded to O and Cr, and to Si and Ni of the surface", "atoms_like_it_with_itself": 1, "bond_lengths_ang": {"O": [1.37], "Cr": [2.1], "surface Si": [1.88], "surface Ni": [2.04]}, "height_over_the_clean_face's_outermost_heavy_atom_ang": 1.3, "binding_energy_eV": {"r²SCAN": 284.35, "RPBE": 284.41, "PBEsol": 284.64}, "shifts": [{"from": "free Cr(CO)6's C bonded to O and Cr", "eV": {"r²SCAN": -4.49, "RPBE": -4.28, "PBEsol": -4.19}, "initial-state_part_in_r²SCAN_eV": -0.85, "final-state_part_in_r²SCAN_eV": -3.64}], "in_r²SCAN": {"bader_charge_without_and_with_the_hole_e": [-0.39, -0.83], "species'_gain_of_bader_electrons_with_the_hole": 1.0, "correction_for_the_hole's_images_already_included_eV": 0.0}}, {"line": "O 1s", "atom": "O4", "which_is": "O in Cr(CO)6, bonded to C", "atoms_like_it_with_itself": 5, "bond_lengths_ang": {"C": [1.14]}, "height_over_the_clean_face's_outermost_heavy_atom_ang": 3.8, "binding_energy_eV": {"r²SCAN": 532.8, "RPBE": 532.74, "PBEsol": 532.8}, "shifts": [{"from": "free Cr(CO)6's O bonded to C", "eV": {"r²SCAN": -2.39, "RPBE": -2.4, "PBEsol": -2.36}, "initial-state_part_in_r²SCAN_eV": -0.54, "final-state_part_in_r²SCAN_eV": -1.85}], "in_r²SCAN": {"bader_charge_without_and_with_the_hole_e": [-1.15, -0.72], "species'_gain_of_bader_electrons_with_the_hole": 0.7, "range_of_the_like_atoms'_initial-state_shifts_from_this_one_eV": [-0.02, 0.07], "correction_for_the_hole's_images_already_included_eV": -0.06}}, {"line": "C 1s", "atom": "C5", "which_is": "C in Cr(CO)6, bonded to O and Cr", "atoms_like_it_with_itself": 5, "bond_lengths_ang": {"O": [1.14], "Cr": [1.87]}, "height_over_the_clean_face's_outermost_heavy_atom_ang": 4.8, "doubt": "The hole draws much of an electron from the slab, although it lies over 4 Å above the surface. That state may be weak in a spectrum, whose main line would then lie higher.", "binding_energy_eV": {"r²SCAN": 286.06, "RPBE": 285.9, "PBEsol": 286.1}, "shifts": [{"from": "free Cr(CO)6's C bonded to O and Cr", "eV": {"r²SCAN": -2.78, "RPBE": -2.78, "PBEsol": -2.73}, "initial-state_part_in_r²SCAN_eV": -0.46, "final-state_part_in_r²SCAN_eV": -2.32}], "in_r²SCAN": {"bader_charge_without_and_with_the_hole_e": [0.94, 0.28], "species'_gain_of_bader_electrons_with_the_hole": 0.81, "range_of_the_like_atoms'_initial-state_shifts_from_this_one_eV": [-0.08, 0.12], "correction_for_the_hole's_images_already_included_eV": -0.03}}, {"line": "Ni 2p3/2", "atom": "Ni6", "which_is": "surface Ni bonded to 4 Si, and to C of the species", "atoms_like_it_with_itself": 1, "bond_lengths_ang": {"Si": [2.31, 2.32, 2.33, 2.33], "species C": [2.04]}, "height_over_the_clean_face's_outermost_heavy_atom_ang": 0.2, "binding_energy_eV": {"r²SCAN": 852.99, "RPBE": 852.97, "PBEsol": 852.97}, "shifts": [{"from": "the substrate's own line", "eV": {"r²SCAN": -0.75, "RPBE": -0.71, "PBEsol": -0.7}, "initial-state_part_in_r²SCAN_eV": -0.65, "final-state_part_in_r²SCAN_eV": -0.1}], "in_r²SCAN": {"bader_charge_without_and_with_the_hole_e": [-0.24, 0.07], "correction_for_the_hole's_images_already_included_eV": 0.0}}, {"line": "Si 2p3/2", "atom": "Si7", "which_is": "surface Si bonded to 4 Ni and Si, and to C of the species", "atoms_like_it_with_itself": 1, "bond_lengths_ang": {"Ni": [2.27, 2.32, 2.32, 2.51], "Si": [2.56], "species C": [1.88]}, "height_over_the_clean_face's_outermost_heavy_atom_ang": 0.1, "binding_energy_eV": {"r²SCAN": 99.06, "RPBE": 99.17, "PBEsol": 99.29}, "shifts": [{"from": "the substrate's own line", "eV": {"r²SCAN": -0.5, "RPBE": -0.51, "PBEsol": -0.47}, "initial-state_part_in_r²SCAN_eV": -0.48, "final-state_part_in_r²SCAN_eV": -0.02}], "in_r²SCAN": {"bader_charge_without_and_with_the_hole_e": [0.99, 0.12], "correction_for_the_hole's_images_already_included_eV": 0.0}}, {"line": "Si 2p3/2", "atom": "Si8", "which_is": "surface Si bonded to 4 Ni and Si, and to O of the species", "atoms_like_it_with_itself": 1, "bond_lengths_ang": {"Ni": [2.26, 2.31, 2.33, 2.4], "Si": [2.51], "species O": [1.68]}, "height_over_the_clean_face's_outermost_heavy_atom_ang": 0.0, "binding_energy_eV": {"r²SCAN": 99.78, "RPBE": 99.83, "PBEsol": 99.92}, "shifts": [{"from": "the substrate's own line", "eV": {"r²SCAN": 0.21, "RPBE": 0.15, "PBEsol": 0.16}, "initial-state_part_in_r²SCAN_eV": -0.01, "final-state_part_in_r²SCAN_eV": 0.22}], "in_r²SCAN": {"bader_charge_without_and_with_the_hole_e": [1.11, 0.42], "correction_for_the_hole's_images_already_included_eV": 0.0}}], "agreement_of_the_functionals": {"shifts_whose_sign_they_agree_on": 8, "shifts_whose_sign_they_disagree_on": 0, "their_mean_span": "0.09 eV, or 4% of the shifts' mean size"}, "clean_face's_top_atoms'_binding_energies_in_r²SCAN_eV": ["Si bonded to 4 Ni and Si, 0.0 Å deep: 98.99", "Ni bonded to 4 Si, 0.0 Å deep: 852.90", "Si bonded to 5 Ni, 0.0 Å deep: 99.49", "Ni bonded to 5 Si, 0.1 Å deep: 852.82", "Ni bonded to 6 Si, 1.4 Å deep: 853.49", "Si bonded to 6 Ni and Si, 1.7 Å deep: 99.35", "Ni bonded to 6 Si, 2.0 Å deep: 853.55"], "structure": {"about": "In Å, with z along the outward normal. The atoms with lines are numbered, and the rest of the species and the slab's nearest atoms follow.", "cell_ang": [[10.179, 0.0, 0.0], [0.0, 11.095, 0.0], [0.0, 0.0, 23.0]], "atoms": ["Cr1 0.00 0.00 0.00", "O2 -0.38 -2.43 -1.61", "C3 0.32 -1.25 -1.65", "O4 1.85 -2.25 0.82", "C5 0.09 0.45 1.81", "Ni6 -0.07 0.41 -2.76", "Si7 1.72 -1.06 -2.88", "Si8 -0.86 -3.31 -2.96", "O 0.17 0.71 2.92", "C 1.16 -1.40 0.50", "C 1.44 1.18 -0.28", "O 2.29 1.96 -0.29", "C -1.54 -1.06 0.32", "O -2.49 -1.65 0.54", "C -1.25 1.44 -0.08", "O -2.03 2.26 0.10", "Ni -2.58 -4.78 -3.05", "Ni 2.55 1.04 -3.10", "Si 0.90 1.49 -4.55", "Ni -0.07 -5.47 -3.14", "Ni 2.61 -2.49 -4.47", "Ni -2.44 -2.48 -4.45", "Si -1.49 -0.27 -4.48", "Si -0.83 2.60 -3.05", "Ni 0.10 -1.86 -4.62", "Si 0.97 -4.04 -4.51", "Si 3.52 -0.33 -4.54", "Ni -2.59 1.11 -3.07", "Si -1.63 -5.95 -4.66", "Si -0.88 -3.08 -6.26", "Si 1.70 -1.30 -6.24", "Si 4.24 -3.35 -2.97", "Si -3.41 -1.02 -3.00", "Si 4.32 2.53 -3.00", "Ni 0.00 0.21 -6.27", "Si 1.69 -6.87 -3.01"]}, "run_times": ["the ground state of a slab in VASP, in PBEsol and then RPBE and then r²SCAN (93 atoms): 2,835 s on 16 vCPUs (AMD EPYC).", "a core hole of a slab in VASP, in PBEsol and then RPBE and then r²SCAN, 8 runs (93 atoms): 1,641 to 4,149 s each on 16 vCPUs (AMD EPYC, Intel Xeon)."]}